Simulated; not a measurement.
{"formula": "Ir6Al2B", "space_group": "Fm-3m", "property": "electric field gradients and quadrupole couplings", "method": {"name": "r²SCAN", "program": "dft", "known_error": "These runs use's own PAW data, which differ from the ground state's."}, "notes": ["The gradients are for atoms at rest. Vzz is the tensor's principal value of largest size. A coupling is the size of eQVzz/h, for the isotope's tabulated quadrupole moment Q (Stone, IAEA, INDC(NDS)-0833, 2021).", "Spin–orbit coupling is left out, which can move the gradients at and beside Ir. In our tests it moved some heavy elements' by next to nothing, and Bi's in Bi₂Se₃ by over half."], "structure": {"cell": {"a": 7.869}, "sites": [["Ir", "24e", 0.2585, 0, 0], ["Al", "8c", 0.25, 0.25, 0.25], ["B", "4a", 0, 0, 0]], "relaxed_in": "r²SCAN", "starting_structure": "a calculated one from the Alexandria database"}, "values": {"sites": {"Ir": {"Vzz_1e21_V_per_m2": -14.1, "asymmetry": 0.0, "Vzz_axis": "along ⟨100⟩ (towards a neighbouring B)", "isotope": "191Ir", "quadrupole_coupling_size_MHz": 279, "highest_NQR_line_MHz": 140}, "Al": {"Vzz_1e21_V_per_m2": 0.0}, "B": {"Vzz_1e21_V_per_m2": 0.0}}}, "ground_state": {"method": "r²SCAN", "program": "dft", "energy_above_hull_meV_per_atom": 87, "magnetic_order": "none"}, "notes_on_the_results": {"notes": ["Among the atoms of Ir, Vzz lies along 3 different directions.", "By Löwdin's projections in the DFT code, Ir's d orbitals hold 7.93 electrons, and dxy + dx²−y² − (dxz + dyz)/2 − dz² is +0.22, with z along the axis of Vzz. These counts move charge from anions to cations, so they compare only between sites with like neighbours, and to about 0.03 electron. A positive imbalance makes Vzz more positive, but uneven p orbitals, which aren't counted, often outweigh it.", "The gradient at Ir is less sure than the known error says.", "The remaining notes are on the crystal's structure and ground state.", "Spin–orbit coupling takes the ground state's density of states at the Fermi level from 0.45 to 0.56 per eV per atom."]}, "run_times": {"this_property": ["r²SCAN single point with electric field gradients (9 atoms, 15×15×15 k-mesh): 40 s on 4 vCPUs (Intel Xeon).", "r²SCAN single point with electric field gradients on a coarser k-mesh as a check (9 atoms, 12×12×12 k-mesh): 39 s on 4 vCPUs (Intel Xeon).", "r²SCAN single point (9 atoms, 9×9×9 k-mesh): 12 s on 4 vCPUs (Intel Xeon).", "Together these used 6.1 vCPU-minutes."]}}